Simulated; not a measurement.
{"formula": "Cu2CoSnS4", "space_group": "I-42m", "property": "each d shell's own U and V, and the gap and moments with them", "method": {"name": "linear response for U and V, starting from the crystal as relaxed in r²SCAN", "program": "dft", "settings": {"element": "Co"}, "run_in": "PBEsol+U+V", "as_run": ["The DFT code calculated U and V by linear response in PBEsol, in the ground state's magnetic order and with no atom moved, and repeated that until they were self-consistent."], "by_quantity": ["band gap, spin moment of Co: PBEsol with its own U and V"], "in_general": "U, the repulsion within a d shell, and V, that with the ligands' p shells, come from their occupations' response to shifted levels, self-consistently in PBEsol, on the ground state's structure and magnetic order. A U belongs to its functional and orbitals, here the 2+ ions'. Gaps missed measured ones by 0.7 eV on average. A 3d oxide's valence top can be falsely O p, as in LiCoO₂. The DFT code calculates the states, their responses and each U and V. Our own scripts take means, gaps and orbitals' shares from its outputs, and the middle of any V that it gives only as a range.", "caveats": ["U and V are calculated, but the orbitals on which they act were chosen here partly for giving gaps nearer to some measured ones, perhaps including this crystal's."]}, "notes": ["The DFT code calculated U and V by linear response in PBEsol, in the ground state's magnetic order and with no atom moved, and repeated that until they were self-consistent.", "The d shell is full on Cu, which gets no U, since a full shell barely responds."], "values": {"mean_U_by_linear_response_in_eV": 6.68, "mean_V_to_the_ligands_by_linear_response_in_eV": 0.61, "band_gap_by_PBEsol+U+V_in_eV": 0.4, "largest_moment_of_an_atom_by_PBEsol+U+V_in_μB": 2.46, "d_share_of_the_valence-band_top_by_PBEsol+U+V_in_%": 53}, "structure": {"cell": {"a": 5.382, "c": 10.712}, "sites": [["Cu", "4d", 0, 0.5, 0.25], ["Co", "2a", 0, 0, 0], ["Sn", "2b", 0, 0, 0.5], ["S", "8i", 0.2369, 0.2369, 0.1315]], "relaxed_in": "r²SCAN", "starting_structure": "a measured one from the Crystallography Open Database"}, "notes_on_the_results": {"notes": ["U: Co 6.68 eV. V: Co–S 0.61 eV at 2.29 Å.", "Raising the d levels of one Co atom drives electrons out of its shell at 0.191 per eV with the potential held, and at 0.0867 once the other electrons have responded. U is roughly the difference of those two rates' reciprocals.", "Occupations of the natural d orbitals, out of 1: Co, 7.32 electrons, majority 0.99 × 5 and minority 0.98 × 2, 0.14 × 3.", "Band gap: U and V give 0.40 eV, the same U alone gives 0.37 eV, and plain PBEsol gives 0.17 eV.", "Moments within atomic spheres, with U and V, with the same U alone and with neither, in turn: Co 2.46, 2.50 and 1.97 μB.", "Within 0.3 eV of the k-mesh's band edges, the valence band is 47% Cu d, 42% S p and 6% Co d, and the conduction band 30% S p, 3% Cu d and 66% other orbitals. Here d is counted on the 2+ ions' orbitals, and the other orbitals are all the rest, such as s bands and the other cations' empty shells."]}, "run_times": {"this_calculation": ["PBEsol+U+V self-consistent Hubbard parameters by DFPT with ground states and bands (16 atoms, 6 k-points, 3-point q-mesh, spin-polarised): 5.6 min on 32 vCPUs (AMD EPYC)."]}}